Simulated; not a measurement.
{"formula": "Ca5Al2Sb", "space_group": "I4/mcm", "property": "relaxed structure and formation energy", "method": {"name": "r²SCAN", "program": "dft", "known_error": "On alloys and other crystals with few anions or none in our tests, it missed measured formation enthalpies by 0.05 eV per atom and volumes by 1.5% on average. Its competing phases and elements may have used any of our builds. Put on one zero, their energies agreed within 0.13 meV per atom in nine of ten, but about one magnetic run in fifty ended in another state."}, "notes": ["A learned potential took the relaxation's first steps, and DFT finished it. No distortion of lower symmetry was looked for, except any that an order of spins or orbitals brings, so the crystal may be unstable against one.", "The values with spin–orbit coupling rest on a further run, with no atom moved and the spins started along c. All the others leave it out.", "The hull is built from a list of measured and predicted phases of these elements, in the same method. Most of those were relaxed by a learned potential and then loosely by DFT, which in a few left the potential's cell as it was.", "The states at the Fermi level are averaged over about 0.1 eV.", "A label such as Ca1 counts that element's sites, in the structure's order.", "The formation energy is relative to fcc Ca, fcc Al and rhombohedral Sb.", "Our list of phases has no other structure of this formula, so none was compared."], "caution": "Some of these results are doubtful; see the notes after them.", "structure": {"cell": {"a": 8.199, "c": 14.563}, "sites": [["Ca", "4c", 0, 0, 0], ["Ca", "16l", 0.1743, 0.6743, 0.1416], ["Al", "8h", 0.3871, 0.8871, 0], ["Sb", "4a", 0, 0, 0.25]], "relaxed_in": "r²SCAN", "before_relaxation": {"source": "a calculated one from the Alexandria database", "space_group": "I4/mcm", "cell": {"a": 8.172, "c": 14.68}, "sites": [["Ca", "4c", 0, 0, 0], ["Ca", "16l", 0.1728, 0.6728, 0.1424], ["Al", "8h", 0.3854, 0.8854, 0], ["Sb", "4a", 0, 0, 0.25]]}}, "values": {"formation_energy_eV_per_atom": -0.514, "energy_above_hull_meV_per_atom": 38, "cohesive_energy_eV_per_atom": 3.03, "band_gap_eV": 0.0, "states_at_fermi_level_per_eV_per_atom": 0.51, "unenhanced_sommerfeld_coefficient_mJ_per_K2_per_mol_of_atoms": 1.19, "density_g_per_cm3": 2.55, "volume_Å3_per_atom": 30.59, "magnetic_order": "ferromagnetic", "kind_of_order_is_decided_in_this_method": false, "net_moment_μB_per_formula_unit": 1.87, "formation_energy_with_spin_orbit_eV_per_atom": -0.514, "band_gap_with_spin_orbit_eV": 0.0, "states_at_fermi_level_with_spin_orbit_per_eV_per_atom": 0.52, "dimensions_of_bonding": 3, "is_polar": false, "nearest_neighbours_Å": {"Al–Al": 2.62, "Ca–Al": 3.17, "Ca–Sb": 3.42}, "neighbours": {"Ca1": "4 Al at 3.31 Å, 2 Sb at 3.64 Å and 8 Ca at 3.66 Å", "Ca2": "3 Al (2 at 3.17 and 1 at 3.22 Å), 2 Sb at 3.42 Å and 5 Ca at 3.61 to 4.13 Å", "Al": "1 Al at 2.62 Å and 8 Ca (4 at 3.17, 2 at 3.22 and 2 at 3.31 Å)", "Sb": "10 Ca (8 at 3.42 and 2 at 3.64 Å)"}, "lowest_mixture_of_other_formulas": [{"formula": "Ca8Al3", "space_group": "P-1", "share_of_atoms": 0.426, "formation_energy_eV_per_atom": -0.185, "structure_is_from": "the Materials Project"}, {"formula": "Ca5Sb3", "space_group": "Pnma", "share_of_atoms": 0.333, "formation_energy_eV_per_atom": -1.194, "structure_is_from": "the Materials Project"}, {"formula": "Ca4Al5", "space_group": "P6_3/mmc", "share_of_atoms": 0.241, "formation_energy_eV_per_atom": -0.315, "structure_is_by_analogy": true}], "energy_above_that_mixture_meV_per_atom": 38}, "notes_on_the_results": {"notes": ["The relaxed crystal is itself among the listed phases, one from Alexandria.", "The magnetic order is undecided, since the lowest states are too close to rank with confidence. DFT often gives a metal weak moments that the real one lacks, so this one's may not be real."]}, "run_times": {"relaxation_and_ground_state": ["The learned potential PET-MAD, first guess at the structure, which DFT may not use (16 atoms): 11 s on 4 vCPUs (AMD EPYC).", "r²SCAN single point, 6 runs (16 atoms): from 11 s (75 k-points, light settings) to 76 s (75 k-points, spin-polarised, light settings) on 4 vCPUs, summing to 3.9 min.", "r²SCAN single point, 7 runs (16 atoms): from 10 s (200 k-points) to 28 s (75 k-points, spin-polarised, light settings) on 16 vCPUs (AMD EPYC), summing to 2.1 min.", "r²SCAN relaxation, 2 runs (16 atoms, 75 k-points): 9 s (4 steps) and 24 s (spin-polarised, 6 steps) on 16 vCPUs (AMD EPYC).", "r²SCAN single point with band energies (16 atoms, 200 k-points, bands at 61 k-points, spin-polarised): 29 s on 16 vCPUs (AMD EPYC).", "r²SCAN single point with density of states (16 atoms, 75 k-points, 600-point k-mesh for the density of states, spin-polarised): 27 s on 16 vCPUs (AMD EPYC).", "r²SCAN+SOC single point with density of states (16 atoms, 75 k-points, 600-point k-mesh for the density of states): 64 s on 16 vCPUs (AMD EPYC).", "Together these used 91 vCPU-minutes."]}}